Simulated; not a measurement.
{"step": "cyclo[CH(SiI2)CHCHCHCH]* → (Cp)* + SiI2*", "abbreviations": {"Cp": "cyclopentadienyl, C5H5"}, "face": "Ti₅Si₃(0001)", "about": "Part of a network of reactions for the thermal atomic layer deposition of Ti5Si3 on itself. The slab was cut from the crystal at rev-vdW-DF2's lattice (a = 7.444, c = 5.105 Å), and is 7.7 Å thick, with its lowest 53% of atoms held and Si and Ti outermost. In rev-vdW-DF2 it had the lowest surface energy of 13 endings of 3 low-index faces that aren't polar, each in its smallest cell, at chemical potentials midway between those of the film's equilibria with its two neighbouring solids. It's a magnet in rev-vdW-DF2, with up to 0.3 μB on an atom, and the learned potentials that proposed its structures take no spin. In rev-vdW-DF2's tests of this slab with Cl, CO and an adatom, a finer k-mesh than the energies' moved an energy of adsorption by up to 0.005 eV (0.2%), and more held layers by 0.08 eV (3.8%), where the percentages are of those energies' mean size. The moments lie in the slab's held underside, and the calculated crystal has none. They vary by a few μB a cell with the method and the k-mesh, at little cost in energy. r²SCAN+rVV10 would make the clean slab a stronger magnet, and 10 meV an atom lower than without spin, but that state isn't used.", "method": "Plane-wave PAW DFT in our DFT code. rev-vdW-DF2 made the structures and vibrations, from starts that learned potentials proposed, and r²SCAN+rVV10, optB88-vdW and RPBE are single points on those structures. optB88-vdW is close kin to rev-vdW-DF2, so their agreement shows little, and RPBE has no dispersion, so it binds large fragments too weakly. A star marks what is adsorbed. Each fragment is alone in its cell on a clean face, where a film that grows is crowded and rough. Energies are electronic, with no zero-point energy unless they say so. The slab is Ti54Si36, with its lowest 48 atoms held, in a cell of 1.44 nm² by 25 Å, with a dipole correction. Its k-mesh is 2×2 shifted for structures and 3×3 shifted for energies, which are extrapolated from a Gaussian smearing of 0.2 eV. Each energy had a search for lower electronic states. rev-vdW-DF2's also tested for a magnet, and the other methods have spin only where it found one. Wavenumbers are with the slab held still, so by the reduced mass the stretch of a bond to one of its atoms is too low, by up to about half where that atom is much the lighter. Reactants and products are each at their lowest found, and apart, from runs that aren't among those timed here. Atoms count as bonded within 1.22 times the sum of their covalent radii plus 0.1 Å, and hollows of different stacking aren't told apart.", "search": "The learned potential PET-MAD began 18 scans and 40 guesses with the bonds half made, and refined the lowest, which it also tried at 24 other places. Another learned potential climbed from 32 copies of the lowest tops. DFT tried 3 of the lowest paths, and a lower one may exist. Moves between sites and conformers are taken to be faster than the step. One calculator jumped between all these structures, which is the likely cause of any warning on its trajectory's energy.", "known_errors": ["Against 15 barriers of small molecules on Ru, Rh, Ir and NiAl, derived from measurements (three are those of functionals that match molecular beams, one of them RPBE), the mean absolute error was 0.41 eV (46% of the mean size) in rev-vdW-DF2, 0.50 (55%) in r²SCAN+rVV10, 0.35 (39%) in optB88-vdW and 0.16 (18%) in RPBE. On average rev-vdW-DF2 put the 7 from the gas 0.56 eV (77%) too low, the 5 splittings on the surface 0.29 eV (31%) too low and the 3 recombinations 0.28 eV (22%) too high. In rev-vdW-DF2, 29 differences between them of over 0.2 eV (0.87 on average) were 58% off, and 86% had the right sign. So rev-vdW-DF2 missed our pass mark (0.2 eV and 25%, with differences under 50% off and 85% right in sign). RPBE met it. Trends between faces are barely tested. No measured case had a halogen, a precursor or a large ligand, or was on Mo or a silicide.", "A random 162 steps were searched again on PET-MAD alone, about three times as hard and from another seed. In rev-vdW-DF2 its top was over 0.1 eV lower (about 14% of a typical barrier) in 24, and that much higher in 11. Only 10 of the lower ones were converged saddles that lead to the products, and those were at most 0.5 eV lower.", "As a test of the program alone, VASP made r²SCAN+rVV10 single points on the same structures for 1099 steps of smaller fragments without spin. Its barriers differed from our DFT code's by a mean 0.004 eV (0.6% of their mean size), and by at most 0.03."], "outcome": "The top is a saddle that was converged on DFT's forces, with a negative curvature along its mode. DFT relaxations from its two sides gave the structures before and after it. Those could stop at 0.05 eV/Å, so either may be a shelf and no true minimum.", "top_above_the_reactants_eV": {"rev-vdW-DF2": 0.89, "r²SCAN+rVV10": 1.01, "optB88-vdW": 0.95, "RPBE": 1.05, "range": "0.16 eV, 16% of their mean size (0.12 eV without RPBE)"}, "reaction_energy_eV": {"rev-vdW-DF2": -1.54, "r²SCAN+rVV10": -1.57, "optB88-vdW": -1.48, "RPBE": -1.42, "range": "0.15 eV, 10% of their mean size (0.09 eV without RPBE)", "signs": "agree"}, "rates": {"about": "By transition-state theory, at kT/h over the highest in free energy of the top and the two sides, with no tunnelling, diffusion or count of equivalent paths. Where two fragments meet, a constant is per site, and is to be multiplied by both coverages. The adsorbate's atoms vibrate harmonically on a rigid slab, with imaginary modes and those under 50 cm⁻¹ raised to that, which understates the entropy of what is loosely bound.", "°C": [200, 300, 400], "forward": {"rev-vdW-DF2_zero_point_change_to_the_top_eV": -0.12, "rev-vdW-DF2_prefactor_over_the_top_at_300_°C_per_s": "8.2e+12", "log10_rate_constant_per_s": {"rev-vdW-DF2": [4.7, 6.1, 7.2], "r²SCAN+rVV10": [3.4, 5.1, 6.3], "optB88-vdW": [4.0, 5.6, 6.7], "RPBE": [3.0, 4.7, 6.0], "range": [1.7, 1.4, 1.2], "range_without_RPBE": [1.3, 1.0, 0.9]}}, "backward": {"rev-vdW-DF2_zero_point_change_to_the_top_eV": -0.08, "rev-vdW-DF2_prefactor_over_the_top_at_300_°C_per_s": "4.5e+12", "log10_rate_constant_per_s": {"rev-vdW-DF2": [-12.4, -8.0, -4.9], "r²SCAN+rVV10": [-14.0, -9.3, -6.0], "optB88-vdW": [-12.4, -8.0, -4.9], "RPBE": [-12.8, -8.4, -5.2], "range": [1.6, 1.3, 1.1], "range_without_RPBE": [1.6, 1.3, 1.1]}}}, "in_rev-vdW-DF2": {"apart": {"cyclo[CH(SiI2)CHCHCHCH]*": "I to 1 Ti (×2); Si to 3 Ti; C to 1 Ti (×5)", "(Cp)*": "C to 2 Ti (×2); C to 1 Ti (×3)", "SiI2*": "I to 1 Ti (×2); Si to 3 Ti"}, "along_the_path": {"before": {"eV_against_the_top_on_the_structures_mesh": -0.04, "parting_Si2–C4_Å": 2.0, "bonded": "I to 1 Ti (×2); Si to 1 Si; C to 1 Ti (×2); C to 2 Ti (×2)"}, "top": {"eV_against_the_top_on_the_structures_mesh": 0.0, "parting_Si2–C4_Å": 2.17, "bonded": "I to 1 Ti (×2); Si to 1 Si; C to 1 Ti (×2); C to 2 Ti (×2)"}, "after": {"eV_against_the_top_on_the_structures_mesh": -1.06, "parting_Si2–C4_Å": 3.35, "bonded": "I to 1 Ti (×2); Si to 1 Si and 2 Ti; C to 1 Ti (×3); C to 2 Ti (×2); H to 1 Ti (×2)"}}, "at_the_top": {"bonds_to_the_slab_Å": {"I1–Ti(s)": [2.92], "Si2–Si(s)": [2.27], "I3–Ti(s)": [2.92], "C6–Ti(s)": [2.43], "C8–Ti(s)": [2.27, 2.56], "C10–Ti(s)": [2.27, 2.56], "C12–Ti(s)": [2.43]}, "own_bonds_Å": {"I1–Si2": 2.65, "Si2–I3": 2.65, "Si2–C4": 2.17, "C4–C6": 1.48, "C6–C8": 1.44, "C8–C10": 1.44, "C4–C12": 1.48, "C10–C12": 1.44}, "bader_charge_e": "not given, as its basins were doubtful", "work_function_eV": {"clean": 4.54, "with_it": 4.15}, "d_band_centre_of_the_bonded_atoms_when_clean_eV": 0.95, "moment_of_the_cell_μB": {"clean": 2.07, "with_it": 0.52}, "largest_move_of_a_slab_atom_Å": 0.33, "wavenumbers_cm-1": "118i 30 39 42 73 74 83 122 142 205 207 217 283 306 354 556 560 703 718 750 751 850 874 878 950 963 1007 1023 1034 1170 1210 1300 1311 1332 2794 2802 2858 3118 3118", "structure_Å": "I1 0.00 0.00 2.85; Si2 2.01 1.48 1.95; I3 4.01 -0.01 2.85; C4 2.01 3.50 2.74; H5 2.01 3.16 3.80; C6 3.16 4.29 2.26; H7 4.20 4.02 2.46; C8 2.73 5.59 1.81; H9 3.32 6.52 1.95; C10 1.29 5.59 1.81; H11 0.70 6.53 1.95; C12 0.86 4.29 2.26; H13 -0.18 4.03 2.46; Ti(s) 0.33 -0.43 -0.02; Si(s) 2.01 1.55 -0.32; Ti(s) 3.69 -0.43 -0.02; Ti(s) 2.01 4.27 0.12; Ti(s) 3.61 6.91 -0.19; Ti(s) 0.40 6.91 -0.19"}}, "doubts": ["Some of these results are doubtful; see the notes after them."], "notes_on_the_results": {"doubts": ["cyclo[CH(SiI2)CHCHCHCH]* moves an atom of the slab by 0.95 Å, so it doesn't simply lie on the face as that was cut.", "cyclo[CH(SiI2)CHCHCHCH]* has no spin in r²SCAN+rVV10, which would make the slab a stronger magnet. Its energy includes rev-vdW-DF2's change with spin less the clean slab's, of -0.01 eV.", "cyclo[CH(SiI2)CHCHCHCH]* had the program's warning on its electronic state: unconfirmed state.", "(Cp)* has no spin in r²SCAN+rVV10, which would make the slab a stronger magnet. Its energy includes rev-vdW-DF2's change with spin less the clean slab's, of -0.02 eV.", "(Cp)* had the program's warning on its electronic state: unconfirmed state.", "SiI2* has no spin in r²SCAN+rVV10, which would make the slab a stronger magnet. Its energy includes rev-vdW-DF2's change with spin less the clean slab's, of -0.01 eV.", "SiI2* had the program's warning on its electronic state: unconfirmed state.", "The top has no spin in r²SCAN+rVV10, which would make the slab a stronger magnet. Its energy includes rev-vdW-DF2's change with spin less the clean slab's, of -0.04 eV.", "The top had the program's warning on its electronic state: unconfirmed state."]}, "run_times": ["a search for a fragment's poses with the learned potential PET-MAD (103 atoms): 934 s on 16 vCPUs (Intel Xeon).", "a search for a step's saddles with the learned potential PET-MAD (103 atoms): 2,351 s on 16 vCPUs (AMD EPYC).", "rev-vdW-DF2 search for a saddle and its ends in our DFT code, with the learned potential PET-MAD choosing the steps, 2 runs (103 atoms): 3,116 to 4,820 s each on 16 vCPUs (AMD EPYC, Intel Xeon).", "rev-vdW-DF2 relaxation of a slab in our DFT code (90 atoms): 360 s on 16 vCPUs (AMD EPYC).", "rev-vdW-DF2 single point on a slab in our DFT code, with a search for lower electronic states, 4 runs (90 to 103 atoms): 38 to 9,352 s each on 16 vCPUs (AMD EPYC, Intel Xeon).", "r²SCAN+rVV10 single point on a slab in our DFT code, with a search for lower electronic states, 2 runs (90 to 103 atoms): 242 to 334 s each on 16 vCPUs (AMD EPYC, Intel Xeon).", "optB88-vdW single point on a slab in our DFT code, with a search for lower electronic states (90 atoms): 889 s on 16 vCPUs (AMD EPYC).", "RPBE single point on a slab in our DFT code, with a search for lower electronic states (90 atoms): 1,175 s on 16 vCPUs (AMD EPYC).", "searches for saddles and their ends with a learned potential, and not DFT (103 atoms): 37 s on one shared H100.", "rev-vdW-DF2 single point on a slab in our DFT code, with a search for lower electronic states (103 atoms): 834 s on 32 vCPUs (AMD EPYC).", "optB88-vdW single point on a slab in our DFT code, with a search for lower electronic states (103 atoms): 406 s on 32 vCPUs (AMD EPYC).", "RPBE single point on a slab in our DFT code, with a search for lower electronic states (103 atoms): 919 s on 32 vCPUs (AMD EPYC).", "rev-vdW-DF2 force constants of an adsorbate by finite differences in our DFT code, 3 runs (103 atoms): 1,305 to 1,637 s each on 16 vCPUs (AMD EPYC, Intel Xeon)."]}